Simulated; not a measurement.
{"formula": "CsUVO6", "space_group": "P2_1/c", "property": "Bader charges", "method": {"name": "r²SCAN, with Bader's analysis of the density", "program": "our DFT code", "known_error": "In our tests on over 100 crystals, our DFT code's and VASP's mean charges of an element differed by 0.01 e in the median, and by about 0.3 e at most, in perchlorates, where our DFT code's match a calculation with all the electrons."}, "notes": ["Sites are numbered by element in the order of the structure's list, and are given only where an element's atoms differ by 0.05 e or more.", "A Bader charge is not an oxidation state: in a salt it's usually smaller, and in an alloy it also counts how the atoms share the space.", "Our own script averages the atoms' charges, and gives any maximum of the density on a bond between two like atoms of a non-metal or metalloid to those atoms.", "The values leave out spin–orbit coupling.", "The remaining notes are on the crystal's structure and ground state.", "Where empty 5f levels set the gap, that in r²SCAN can be far narrower than a hybrid functional's, and we haven't tested it against measurement.", "With spin–orbit coupling a gap in r²SCAN is usually too narrow, so it needn't be nearer the real one than the gap without."], "caution": "The crystal's structure or ground state is in some doubt; see the notes after the results.", "structure": {"cell": {"a": 7.443, "b": 8.424, "c": 10.529, "beta": 105.81}, "sites": [["Cs", "4e", 0.0378, 0.2306, 0.3641], ["U", "4e", 0.4873, 0.021, 0.1806], ["V", "4e", 0.3963, 0.6481, 0.9439], ["O", "4e", 0.1762, 0.6327, 0.9301], ["O", "4e", 0.2403, 0.0639, 0.1236], ["O", "4e", 0.2667, 0.023, 0.7613], ["O", "4e", 0.4234, 0.7091, 0.7841], ["O", "4e", 0.466, 0.0595, 0.3938], ["O", "4e", 0.4682, 0.6566, 0.5055]], "relaxed_in": "r²SCAN", "starting_structure": "a measured one from the Crystallography Open Database"}, "values": {"mean_charges_e": {"Cs": 0.92, "U": 3.06, "V": 2.28, "O": -1.04}, "charges_of_unlike_sites_e": {"O1": -0.89, "O2": -0.97, "O3": -0.97, "O4": -1.14, "O5": -1.16, "O6": -1.13}, "mean_basin_volumes_Å3": {"Cs": 36.8, "U": 14.2, "V": 7.1, "O": 16.4}}, "ground_state": {"method": "r²SCAN", "program": "our DFT code", "energy_above_hull_meV_per_atom": 0, "magnetic_order": "none"}, "notes_on_the_results": {"notes": ["The remaining notes are on the crystal's structure and ground state.", "Learned potentials relaxed some other structures of this formula and put them higher, and DFT didn't calculate them, so one may still be lower.", "The ground state's band edges weren't searched for again with spin–orbit coupling, so its gap with that may be too wide."]}, "run_times": {"this_property": ["Our DFT code, r²SCAN single point with Bader charges (36 atoms, 60 k-points): 32 s on 16 vCPUs (AMD EPYC)."]}}